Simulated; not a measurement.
{"formula": "Na5PS4F2", "space_group": "Amm2", "property": "effective masses", "method": {"name": "r²SCAN without spin–orbit coupling or phonons, as the bare bands' conductivity masses, averaged over each edge's carriers at 300 K", "program": "The DFT code and BoltzTraP2 26.3.1", "known_error": "In our tests against HSE06 with spin–orbit coupling, r²SCAN's mean masses were 8% off for the electrons of 12 semiconductors and 13% off for the holes of nine, which were mostly too light."}, "notes": ["A carrier's mass is the harmonic mean over directions.", "The distance to the next band is the least at one k-point, among the states within 0.1 eV of the edge.", "Coordinates of k are in the reciprocal axes of the conventional cell.", "The remaining notes are on the crystal's structure and ground state.", "The gap in r²SCAN is typically 20 to 30% too narrow, by our tests."], "values": {"electron_mass_mₑ": 1.1, "electron_masses_by_direction_mₑ": {"along a": 0.57, "along b": 1.2, "along c": 4.7}, "electron_density_of_states_mass_mₑ": 2.0, "effective_density_of_conduction_states_at_300_K_per_cm3": 7.1e+19, "conduction_bottom_at": "near k = (0, 1, 0.2)", "distance_to_the_next_conduction_band_eV": 1.14, "hole_mass_mₑ": 2.0, "hole_masses_by_direction_mₑ": {"along b": 0.82, "along c": 5.0, "along a": 8.7}, "hole_density_of_states_mass_mₑ": 3.2, "effective_density_of_valence_states_at_300_K_per_cm3": 1.4e+20, "valence_top_at": "zone-boundary point k = (0.5, 1, 0)", "distance_to_the_next_valence_band_eV": 0.29}, "structure": {"cell": {"a": 7.273, "b": 10.63, "c": 6.154}, "sites": [["Na", "2a", 0, 0, 0], ["Na", "8f", 0.2162, 0.2144, 0.3815], ["P", "2b", 0.5, 0, 0.8698], ["S", "4c", 0.266, 0, 0.6815], ["S", "4e", 0.5, 0.1542, 0.0686], ["F", "4d", 0, 0.1957, 0.1212]], "relaxed_in": "r²SCAN", "starting_structure": "a calculated one, made by putting other elements into a structure from the Materials Project or the Crystallography Open Database and relaxing it with the learned potential PET-OMat"}, "ground_state": {"method": "r²SCAN", "program": "dft", "energy_above_hull_meV_per_atom": 38, "magnetic_order": "none"}, "run_times": {"this_property": ["r²SCAN single point with band energies, 2 runs (12 atoms, 48 k-points): 18 s (bands at 48 k-points) and 18 s (bands at 1 k-point) on 4 vCPUs (Intel Xeon).", "r²SCAN single point with band energies, 4 runs (12 atoms, 48 k-points): from 16 s (bands at 251 k-points) to 22 s (bands at 320 k-points) on 16 vCPUs (Intel Xeon), summing to 77 s.", "BoltzTraP2, band interpolation and Boltzmann transport (12 atoms, 4 bands, 504 irreducible k-points): 4 s on 4 vCPUs (AMD EPYC).", "Together these used 23 vCPU-minutes."]}}